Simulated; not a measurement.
{"film": "amorphous In–Ga oxide (In:Ga = 2:1)", "defect": "one added H", "method": "Plane-wave PAW DFT in VASP 6.6.1, with the potentials In_d, Ga_d_GW, Zn, O and H, at 450 eV, in a periodic amorphous cell of about 72 metal atoms, made self-consistent at the one k-point (¼, ¼, ¼). Each run begins with a rough one in PBEsol, which in a charged cell gives a BRMIX warning, as it starts from neutral atoms. Every run is a single point at a structure that r²SCAN relaxed in our DFT code, in a cell that a learned potential had quenched. A defect's structure is a minimum from a search about one site. It needn't be the lowest there, nor its charge the stable one. The cell has one defect for about 100 O, and a uniform background cancels any charge. Its O are matched to the perfect film's by the least movement, which also names any vacant site, and a distance from the defect is from the nearest of that site and its H. r²SCAN and LAK are meta-GGAs, and HSE06 is a screened hybrid. A shift is a core electron's binding energy, as XPS sees it, less its element's mean in the perfect cell. An initial-state shift has no hole, and is that of the depth of r²SCAN's 1s level, for the metals too. A shift with the hole comes from the cost in total energy of taking an electron from one atom's O 1s, In 3d, Ga 2p or Zn 2p shell and out of the cell, while the valence electrons relax, without spin, and the atoms and the other core electrons are held. That cost less the 1s level's depth is set against its mean over eight O, or two atoms of that metal, drawn at random from the perfect cell, and the difference is added to the initial-state shift. A defect's cell is aligned with the perfect one on the levels of the half of the atoms that lie furthest from the defect. The atoms described are any hydroxyl's O, the nearest metal to any H on metal and, where electrons are trapped, the nearby metal or pair of metals whose spheres gain most s electrons in r²SCAN. Beside an H, those must also match the metals that hold the electrons in our DFT code. If that leaves no O or no metal, the most changed one is added, which is that within 4 Å whose 1s level the defect moves most, up or down. In, Ga and Zn count as bonded to O within 2.65, 2.35 and 2.5 Å, and to H within 2.45, 2.2 and 2.25, and H to O within 1.3.", "film's_making": "The film is modelled by 8 cubic, periodic and stoichiometric cells of 180 atoms, with no surface and no hydrogen of their own. A learned potential cooled each from a melt, at 10 K/ps from 1,900 to 700 K, at no pressure. r²SCAN relaxed the cells to zero pressure, though a cube keeps a shear stress of about 1 GPa, and aged them: it put a vacancy (neutral, and +2) or a proton at each O, or a hydride beside each metal atom, relaxed, undid that and relaxed again, and kept any form that was over 0.04 eV lower with no O–O or metal–metal bond. A wider search can still find lower ones. A sputtered or ALD film isn't made so, and its structure may differ.", "known_errors": "An initial-state shift can have the wrong sign beside a defect: in our first 450 or so defects, r²SCAN's hole added 0.4 to 1.0 eV at a hydroxyl, and took 0.3 to 1.0 eV from a metal with trapped electrons, 0.2 ± 0.1 from a hydride's metal and 0.1 ± 0.2 from an O beside a vacancy. Beside a charged defect that was alone, with no free carriers, the shifts would be roughly 0.2 eV higher for each positive charge and lower for each negative one, which can be 100% of them, and that isn't added. The few drawn atoms leave the zero of the shifts with a hole unsure by about 0.04 eV, or 8% of a shift of 0.5 eV. In five defects' cells, a cutoff of 600 eV or four k-points moved r²SCAN's shifts by at most 0.01 eV, or 2% of their mean size. Between gases, such shifts were within about 5% of those of PySCF with all electrons, though each metal had only two or three gases. No larger cell was tried, and no second code has repeated a film.", "lab_check": "Against hydroxyls' measured O 1s shifts in eight crystalline hydroxides and oxyhydroxides, r²SCAN's were 14% (0.16 eV) off on average, mostly too small, which passes our bar of 25%. LAK's and HSE06's were 12% off. In amorphous InGaZnO₄, ZnGa₂O₄ and ZnAl₂O₄, seven separations of O 1s from a metal's line, less the same in that metal's own oxide, were 92% (0.23 eV) off in r²SCAN, which misses that bar, though the sources themselves scatter by 0.1 to 0.3 eV. The shifts of metal–metal bonds in GaSe and InSe had the right sign and were 33% too small, but are too few for a test. No shift at a vacancy or a hydride was checked.", "series": "XPS shifts: added H atoms in amorphous In–Ga oxide (In:Ga = 2:1)", "cell": {"name": "cell 3, site 81", "atoms_with_no_defect": "In48 Ga24 O108", "side_Å": 13.19, "film's_density_g/cm³": 6.44}, "charge": "−1", "hydrogen_is": "a hydroxyl", "atoms_within_4_Å_of_the_defect_or_described_below,_by_their_numbers_in_this_cell,_xyz_in_Å": "H 180: 0.00 0.00 0.00; O 120: -0.49 -0.76 -0.37; O 102: 1.36 1.44 -0.01; Ga 54: -1.96 -1.25 0.93; In 7: -0.92 -0.14 -2.37; O 171: -0.78 1.93 -1.56; O 88: -0.37 -1.78 1.95; O 103: -2.22 0.55 1.49; In 38: 2.90 0.01 -0.02; In 3: 0.66 -2.84 0.34; Ga 68: 1.08 2.08 -1.77; O 160: 2.30 -1.87 -0.53; O 109: 1.28 0.66 -2.94; In 29: 1.11 -0.59 3.03; In 43: -1.83 2.73 0.30; O 119: 0.36 1.33 3.18; O 81: -3.13 -1.47 -0.58; Ga 56: 1.68 3.05 0.88; O 163: 2.95 0.32 2.16; O 132: -1.47 -3.47 -0.02; O 158: 0.00 3.78 0.58; In 41: -0.27 -2.18 -4.12", "about_this_form": ["Its H is bonded as at charge +1, and metals nearby trap the two further electrons. Except in Ga-rich films with no In, such forms nearly always lie over their site's form at +1 in HSE06, even with the Fermi level at the conduction edge.", "The film doesn't go back once this defect is undone, so its changes include a lasting rearrangement."], "atoms": [{"line": "O 1s of atom 120", "is": "a hydroxyl's O", "neighbours_(and_how_many_O_each_metal_has)": "Ga at 2.02 Å (5 O), In at 2.14 Å (4 O), In at 2.48 Å (6 O); H at 0.977 Å", "from_the_defect_Å": 0.98, "in_the_perfect_film": "In at 2.06 Å (5 O), In at 2.15 Å (6 O), In at 2.20 Å (6 O), In at 2.36 Å (6 O)", "moved_from_there_Å": 2.11, "initial-state_shift_in_r²SCAN_eV": 0.92, "of_which_the_change_from_the_perfect_film_eV": 0.58, "shift_with_the_hole_eV": {"r²SCAN": 1.65, "LAK": 1.77, "HSE06": 1.65}}, {"line": "In 3d of atom 41", "is": "a metal with a share of the trapped electrons", "neighbours": "O at 2.07, 2.17, 2.21 and 2.59 Å; nearest metal In at 2.76 Å", "from_the_defect_Å": 4.67, "in_the_perfect_film": "O at 2.06, 2.12, 2.20, 2.25, 2.30 and 2.53 Å; nearest metal In at 3.11 Å", "moved_from_there_Å": 0.31, "s_electrons_gained_in_r²SCAN": 0.15, "initial-state_shift_in_r²SCAN_eV": 0.19, "of_which_the_change_from_the_perfect_film_eV": -0.01, "shift_with_the_hole_eV": {"r²SCAN": -0.39, "LAK": -0.4, "HSE06": -0.42}}, {"line": "In 3d of atom 7", "is": "a metal with a share of the trapped electrons", "neighbours": "O at 2.09, 2.14, 2.22 and 2.40 Å; nearest metal In at 2.76 Å", "from_the_defect_Å": 2.55, "in_the_perfect_film": "O at 2.05, 2.06, 2.11, 2.26 and 2.41 Å; nearest metal Ga at 2.97 Å", "moved_from_there_Å": 0.66, "s_electrons_gained_in_r²SCAN": 0.1, "initial-state_shift_in_r²SCAN_eV": 0.46, "of_which_the_change_from_the_perfect_film_eV": -0.05, "shift_with_the_hole_eV": {"r²SCAN": -0.1, "LAK": -0.1, "HSE06": -0.11}}], "other_atoms_within_4_Å": {"columns": "the atom (and its neighbours), its distance from the defect in Å, its initial-state shift in r²SCAN, and the change in that from the perfect film, in eV", "rows": ["O 102 (InGa2) 1.98 0.50 0.42", "Ga 54 (5 O, was 4 O) 2.50 0.15 -0.14", "O 171 (In3Ga) 2.61 -0.08 -0.23", "O 88 (In3Ga, was In2Ga) 2.67 -0.09 -0.53", "O 103 (In2Ga2, was InGa2) 2.73 0.44 0.10", "In 38 (5 O) 2.90 0.03 0.02", "In 3 (6 O) 2.93 0.06 0.29", "Ga 68 (4 O) 2.94 0.08 0.17", "O 160 (In2, was In3) 3.02 -0.33 0.04", "O 109 (In2Ga2, was InGa2) 3.27 0.08 0.21", "In 29 (6 O, was 5 O) 3.28 0.13 0.02", "In 43 (6 O) 3.30 0.45 0.23", "O 119 (In2Ga) 3.46 0.12 0.07", "O 81 (InGa2, was In2Ga2) 3.51 0.15 -0.69", "Ga 56 (4 O) 3.59 0.14 0.14", "O 163 (In4) 3.67 0.03 0.08", "O 132 (In2Ga) 3.77 0.21 0.20", "O 158 (In2Ga) 3.82 0.14 0.18"]}, "initial-state_shifts_in_r²SCAN_of_the_cell's_107_O_other_than_a_hydroxyl's": {"mean_change_from_the_perfect_film_of_the_11_within_4_Å_eV": -0.01, "greatest_eV": {"here": 1.12, "at_the_same_sites_in_the_perfect_film": 1.18}, "number_over_+0.8_eV": {"here": 3, "at_the_same_sites_in_the_perfect_film": 4}}, "rough_addition_to_the_shifts_beside_the_defect_if_it_were_alone,_with_no_background_or_free_carriers,_as_a_point_charge_in_the_film's_calculated_static_permittivity_eV": -0.17, "mean_seconds_for_one_hole_on_16_vCPUs,_with_the_last_two_starting_from_r²SCAN's_orbitals": {"the start in PBEsol": 351, "r²SCAN": 448, "LAK": 606, "HSE06": 2883}, "run_times": ["r²SCAN ground state, with core levels and field gradients, in VASP, 2 runs (180 to 181 atoms): 767 to 1,109 s each on 16 vCPUs (AMD EPYC).", "single points with a core hole in r²SCAN, then LAK, then HSE06, in VASP, 3 runs (181 atoms): 3,300 to 6,179 s each on 16 vCPUs (AMD EPYC, Intel Xeon).", "LAK ground state, with core levels and field gradients, in VASP (181 atoms): 967 s on 16 vCPUs (AMD EPYC).", "HSE06 ground state, with core levels and field gradients, in VASP (181 atoms): 2,867 s on 16 vCPUs (Intel Xeon)."]}